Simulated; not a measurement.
{"series": "A molecule breaks one of a surface atom's bonds (the etchant: HF; the surface: Si₀.₅Ge₀.₅(100)-(2×1), with one H on each dimer atom; the site: 1; the bond: to *SiH (a dimer bond); the atom's end groups: F; the atom's bonds to the solid: 3)", "what_changes": "the proton's relay", "about": "These values are gathered from the members' own records, and the series may have further members that aren't given here. A pair of members is compared in the methods that have both. The methods disagree on it if two put it in opposite orders, each by more than any stated margin, and it's otherwise too close to tell if one is within that margin. Signs are counted likewise. A percentage is null where the mean size is within the margin. Agreement between methods doesn't show that they're right.", "quantities": [{"quantity": "the barrier from the lowest earlier minimum on the surface to the saddle, in eV", "methods_and_checks": ["Plane-wave PAW DFT on slabs in the DFT code, with no zero-point terms. A learned potential proposed the structures, r²SCAN+rVV10 converged them, and any other method is a single point on those. Where 17 saddles from the same search were set against experiments, mostly for small molecules on silicon and metals, r²SCAN+rVV10's energy from the gas was off by 0.38 eV on average (70% of their mean size), and too low in 16. Against seven measured activation energies of eliminations from silanes, halodisilanes and germanes in the gas, r²SCAN+rVV10 with zero-point terms was off by 0.18 eV on average (8%), and missed our mark on the changes between like reactions (0.28 eV off, or about 100% of their mean size). On those molecules ωB97M-V (7%) and CCSD(T) (5%) met our marks. The highest step of one atom's removal didn't predict the measured activation energies of eight whole etches of Si and SiO₂, and missed our mark. Three of those, all by halogens or their atoms, had a stage for which no path to a stable product was found, and the other five were off by 0.8 eV on average (about 80%). RPBE has no dispersion term, so can put a state that dispersion binds, as it does a large adsorbed molecule, far too high. The methods' agreement is therefore also counted without it."], "members": [{"member": "H₂O", "note": "Its own record lists a doubt.", "r²SCAN+rVV10": 1.48, "HSE06-D3(BJ)": 1.57, "rev-vdW-DF2": 1.45, "RPBE": 1.77, "ωB97M-V": 1.67}, {"member": "none", "note": "Its own record lists a doubt.", "r²SCAN+rVV10": 1.6, "HSE06-D3(BJ)": 1.66, "rev-vdW-DF2": 1.49, "RPBE": 1.53, "ωB97M-V": 1.8}], "agreement": {"margin": 0.03, "all methods but RPBE": {"on_each_member's_sign": {"agree": 2, "disagree": 0}, "on_each_pair's_order": {"agree": 1, "disagree": 0}}, "all methods": {"on_each_member's_sign": {"agree": 2, "disagree": 0}, "on_each_pair's_order": {"agree": 0, "disagree": 1}}, "HSE06-D3(BJ) against r²SCAN+rVV10": {"on_each_member's_sign": {"agree": 2, "disagree": 0}, "on_each_pair's_order": {"agree": 1, "disagree": 0}, "mean_difference": 0.075, "mean_absolute_difference_as_percent_of_the_mean_size": 4.9, "mean_absolute_difference_in_changes_between_members_as_percent_of_their_mean_size": 25.0}, "rev-vdW-DF2 against r²SCAN+rVV10": {"on_each_member's_sign": {"agree": 2, "disagree": 0}, "on_each_pair's_order": {"agree": 1, "disagree": 0}, "mean_difference": -0.07, "mean_absolute_difference_as_percent_of_the_mean_size": 4.5, "mean_absolute_difference_in_changes_between_members_as_percent_of_their_mean_size": 66.7}, "ωB97M-V against r²SCAN+rVV10": {"on_each_member's_sign": {"agree": 2, "disagree": 0}, "on_each_pair's_order": {"agree": 1, "disagree": 0}, "mean_difference": 0.195, "mean_absolute_difference_as_percent_of_the_mean_size": 12.7, "mean_absolute_difference_in_changes_between_members_as_percent_of_their_mean_size": 8.3}, "RPBE against r²SCAN+rVV10": {"on_each_member's_sign": {"agree": 2, "disagree": 0}, "on_each_pair's_order": {"agree": 0, "disagree": 1}, "mean_difference": 0.11, "mean_absolute_difference_as_percent_of_the_mean_size": 11.7, "mean_absolute_difference_in_changes_between_members_as_percent_of_their_mean_size": 300.0}}}, {"quantity": "the largest rise on the whole way from the reactants to the products, any desorption included, in eV", "methods_and_checks": ["Plane-wave PAW DFT on slabs in the DFT code, with no zero-point terms. A learned potential proposed the structures, r²SCAN+rVV10 converged them, and any other method is a single point on those. Where 17 saddles from the same search were set against experiments, mostly for small molecules on silicon and metals, r²SCAN+rVV10's energy from the gas was off by 0.38 eV on average (70% of their mean size), and too low in 16. Against seven measured activation energies of eliminations from silanes, halodisilanes and germanes in the gas, r²SCAN+rVV10 with zero-point terms was off by 0.18 eV on average (8%), and missed our mark on the changes between like reactions (0.28 eV off, or about 100% of their mean size). On those molecules ωB97M-V (7%) and CCSD(T) (5%) met our marks. The highest step of one atom's removal didn't predict the measured activation energies of eight whole etches of Si and SiO₂, and missed our mark. Three of those, all by halogens or their atoms, had a stage for which no path to a stable product was found, and the other five were off by 0.8 eV on average (about 80%). RPBE has no dispersion term, so can put a state that dispersion binds, as it does a large adsorbed molecule, far too high. The methods' agreement is therefore also counted without it."], "members": [{"member": "H₂O", "note": "Its own record lists a doubt.", "r²SCAN+rVV10": 1.48, "HSE06-D3(BJ)": 1.57, "rev-vdW-DF2": 1.45, "RPBE": 1.77, "ωB97M-V": 1.67}, {"member": "none", "note": "Its own record lists a doubt.", "r²SCAN+rVV10": 1.6, "HSE06-D3(BJ)": 1.66, "rev-vdW-DF2": 1.49, "RPBE": 1.53, "ωB97M-V": 1.8}], "agreement": {"margin": 0.03, "all methods but RPBE": {"on_each_member's_sign": {"agree": 2, "disagree": 0}, "on_each_pair's_order": {"agree": 1, "disagree": 0}}, "all methods": {"on_each_member's_sign": {"agree": 2, "disagree": 0}, "on_each_pair's_order": {"agree": 0, "disagree": 1}}, "HSE06-D3(BJ) against r²SCAN+rVV10": {"on_each_member's_sign": {"agree": 2, "disagree": 0}, "on_each_pair's_order": {"agree": 1, "disagree": 0}, "mean_difference": 0.075, "mean_absolute_difference_as_percent_of_the_mean_size": 4.9, "mean_absolute_difference_in_changes_between_members_as_percent_of_their_mean_size": 25.0}, "rev-vdW-DF2 against r²SCAN+rVV10": {"on_each_member's_sign": {"agree": 2, "disagree": 0}, "on_each_pair's_order": {"agree": 1, "disagree": 0}, "mean_difference": -0.07, "mean_absolute_difference_as_percent_of_the_mean_size": 4.5, "mean_absolute_difference_in_changes_between_members_as_percent_of_their_mean_size": 66.7}, "ωB97M-V against r²SCAN+rVV10": {"on_each_member's_sign": {"agree": 2, "disagree": 0}, "on_each_pair's_order": {"agree": 1, "disagree": 0}, "mean_difference": 0.195, "mean_absolute_difference_as_percent_of_the_mean_size": 12.7, "mean_absolute_difference_in_changes_between_members_as_percent_of_their_mean_size": 8.3}, "RPBE against r²SCAN+rVV10": {"on_each_member's_sign": {"agree": 2, "disagree": 0}, "on_each_pair's_order": {"agree": 0, "disagree": 1}, "mean_difference": 0.11, "mean_absolute_difference_as_percent_of_the_mean_size": 11.7, "mean_absolute_difference_in_changes_between_members_as_percent_of_their_mean_size": 300.0}}}, {"quantity": "the saddle's energy from the gas, in eV", "methods_and_checks": ["Plane-wave PAW DFT on slabs in the DFT code, with no zero-point terms. A learned potential proposed the structures, r²SCAN+rVV10 converged them, and any other method is a single point on those. Where 17 saddles from the same search were set against experiments, mostly for small molecules on silicon and metals, r²SCAN+rVV10's energy from the gas was off by 0.38 eV on average (70% of their mean size), and too low in 16. Against seven measured activation energies of eliminations from silanes, halodisilanes and germanes in the gas, r²SCAN+rVV10 with zero-point terms was off by 0.18 eV on average (8%), and missed our mark on the changes between like reactions (0.28 eV off, or about 100% of their mean size). On those molecules ωB97M-V (7%) and CCSD(T) (5%) met our marks. The highest step of one atom's removal didn't predict the measured activation energies of eight whole etches of Si and SiO₂, and missed our mark. Three of those, all by halogens or their atoms, had a stage for which no path to a stable product was found, and the other five were off by 0.8 eV on average (about 80%). RPBE has no dispersion term, so can put a state that dispersion binds, as it does a large adsorbed molecule, far too high. The methods' agreement is therefore also counted without it."], "members": [{"member": "H₂O", "note": "Its own record lists a doubt.", "r²SCAN+rVV10": 0.48, "HSE06-D3(BJ)": 0.68, "rev-vdW-DF2": 0.54, "RPBE": 1.35, "ωB97M-V": 0.75}, {"member": "none", "note": "Its own record lists a doubt.", "r²SCAN+rVV10": 1.05, "HSE06-D3(BJ)": 1.18, "rev-vdW-DF2": 0.99, "RPBE": 1.33, "ωB97M-V": 1.26}], "agreement": {"margin": 0.03, "all methods but RPBE": {"on_each_member's_sign": {"agree": 2, "disagree": 0}, "on_each_pair's_order": {"agree": 1, "disagree": 0}}, "all methods": {"on_each_member's_sign": {"agree": 2, "disagree": 0}, "on_each_pair's_order": {"agree": 0, "disagree": 0, "too_close_to_tell": 1}}, "HSE06-D3(BJ) against r²SCAN+rVV10": {"on_each_member's_sign": {"agree": 2, "disagree": 0}, "on_each_pair's_order": {"agree": 1, "disagree": 0}, "mean_difference": 0.165, "mean_absolute_difference_as_percent_of_the_mean_size": 21.6, "mean_absolute_difference_in_changes_between_members_as_percent_of_their_mean_size": 12.3}, "rev-vdW-DF2 against r²SCAN+rVV10": {"on_each_member's_sign": {"agree": 2, "disagree": 0}, "on_each_pair's_order": {"agree": 1, "disagree": 0}, "mean_difference": 0.0, "mean_absolute_difference_as_percent_of_the_mean_size": 7.8, "mean_absolute_difference_in_changes_between_members_as_percent_of_their_mean_size": 21.1}, "ωB97M-V against r²SCAN+rVV10": {"on_each_member's_sign": {"agree": 2, "disagree": 0}, "on_each_pair's_order": {"agree": 1, "disagree": 0}, "mean_difference": 0.24, "mean_absolute_difference_as_percent_of_the_mean_size": 31.4, "mean_absolute_difference_in_changes_between_members_as_percent_of_their_mean_size": 10.5}, "RPBE against r²SCAN+rVV10": {"on_each_member's_sign": {"agree": 2, "disagree": 0}, "on_each_pair's_order": {"agree": 0, "disagree": 0, "too_close_to_tell": 1}, "mean_difference": 0.575, "mean_absolute_difference_as_percent_of_the_mean_size": 75.2, "mean_absolute_difference_in_changes_between_members_as_percent_of_their_mean_size": 103.5}}}, {"quantity": "the adsorption energy, in eV", "methods_and_checks": ["Plane-wave PAW DFT on slabs in the DFT code, with no zero-point terms. A learned potential proposed the structures, r²SCAN+rVV10 converged them, and any other method is a single point on those. Where 17 saddles from the same search were set against experiments, mostly for small molecules on silicon and metals, r²SCAN+rVV10's energy from the gas was off by 0.38 eV on average (70% of their mean size), and too low in 16. Against seven measured activation energies of eliminations from silanes, halodisilanes and germanes in the gas, r²SCAN+rVV10 with zero-point terms was off by 0.18 eV on average (8%), and missed our mark on the changes between like reactions (0.28 eV off, or about 100% of their mean size). On those molecules ωB97M-V (7%) and CCSD(T) (5%) met our marks. The highest step of one atom's removal didn't predict the measured activation energies of eight whole etches of Si and SiO₂, and missed our mark. Three of those, all by halogens or their atoms, had a stage for which no path to a stable product was found, and the other five were off by 0.8 eV on average (about 80%). RPBE has no dispersion term, so can put a state that dispersion binds, as it does a large adsorbed molecule, far too high. The methods' agreement is therefore also counted without it."], "members": [{"member": "H₂O", "note": "Its own record lists a doubt.", "r²SCAN+rVV10": -1.0, "HSE06-D3(BJ)": -0.89, "rev-vdW-DF2": -0.91, "RPBE": -0.42, "ωB97M-V": -0.92}, {"member": "none", "note": "Its own record lists a doubt.", "r²SCAN+rVV10": -0.55, "HSE06-D3(BJ)": -0.48, "rev-vdW-DF2": -0.5, "RPBE": -0.2, "ωB97M-V": -0.53}], "agreement": {"margin": 0.03, "all methods but RPBE": {"on_each_member's_sign": {"agree": 2, "disagree": 0}, "on_each_pair's_order": {"agree": 1, "disagree": 0}}, "all methods": {"on_each_member's_sign": {"agree": 2, "disagree": 0}, "on_each_pair's_order": {"agree": 1, "disagree": 0}}, "HSE06-D3(BJ) against r²SCAN+rVV10": {"on_each_member's_sign": {"agree": 2, "disagree": 0}, "on_each_pair's_order": {"agree": 1, "disagree": 0}, "mean_difference": 0.09, "mean_absolute_difference_as_percent_of_the_mean_size": 11.6, "mean_absolute_difference_in_changes_between_members_as_percent_of_their_mean_size": 8.9}, "rev-vdW-DF2 against r²SCAN+rVV10": {"on_each_member's_sign": {"agree": 2, "disagree": 0}, "on_each_pair's_order": {"agree": 1, "disagree": 0}, "mean_difference": 0.07, "mean_absolute_difference_as_percent_of_the_mean_size": 9.0, "mean_absolute_difference_in_changes_between_members_as_percent_of_their_mean_size": 8.9}, "ωB97M-V against r²SCAN+rVV10": {"on_each_member's_sign": {"agree": 2, "disagree": 0}, "on_each_pair's_order": {"agree": 1, "disagree": 0}, "mean_difference": 0.05, "mean_absolute_difference_as_percent_of_the_mean_size": 6.5, "mean_absolute_difference_in_changes_between_members_as_percent_of_their_mean_size": 13.3}, "RPBE against r²SCAN+rVV10": {"on_each_member's_sign": {"agree": 2, "disagree": 0}, "on_each_pair's_order": {"agree": 1, "disagree": 0}, "mean_difference": 0.465, "mean_absolute_difference_as_percent_of_the_mean_size": 60.0, "mean_absolute_difference_in_changes_between_members_as_percent_of_their_mean_size": 51.1}}}, {"quantity": "the reaction energy, in eV", "methods_and_checks": ["Plane-wave PAW DFT on slabs in the DFT code, with no zero-point terms. A learned potential proposed the structures, r²SCAN+rVV10 converged them, and any other method is a single point on those. Where 17 saddles from the same search were set against experiments, mostly for small molecules on silicon and metals, r²SCAN+rVV10's energy from the gas was off by 0.38 eV on average (70% of their mean size), and too low in 16. Against seven measured activation energies of eliminations from silanes, halodisilanes and germanes in the gas, r²SCAN+rVV10 with zero-point terms was off by 0.18 eV on average (8%), and missed our mark on the changes between like reactions (0.28 eV off, or about 100% of their mean size). On those molecules ωB97M-V (7%) and CCSD(T) (5%) met our marks. The highest step of one atom's removal didn't predict the measured activation energies of eight whole etches of Si and SiO₂, and missed our mark. Three of those, all by halogens or their atoms, had a stage for which no path to a stable product was found, and the other five were off by 0.8 eV on average (about 80%). RPBE has no dispersion term, so can put a state that dispersion binds, as it does a large adsorbed molecule, far too high. The methods' agreement is therefore also counted without it. A relay comes back unchanged, so it can't change this energy. Any differences here only show which forms of the surface and the product each case's search found."], "members": [{"member": "H₂O", "note": "Its own record lists a doubt.", "r²SCAN+rVV10": -0.82, "HSE06-D3(BJ)": -0.62, "rev-vdW-DF2": -0.69, "RPBE": -0.28, "ωB97M-V": -0.85}, {"member": "none", "note": "Its own record lists a doubt.", "r²SCAN+rVV10": -0.82, "HSE06-D3(BJ)": -0.61, "rev-vdW-DF2": -0.69, "RPBE": -0.28, "ωB97M-V": -0.85}], "agreement": {"margin": 0.03, "all methods but RPBE": {"on_each_member's_sign": {"agree": 2, "disagree": 0}, "on_each_pair's_order": {"agree": 0, "disagree": 0, "too_close_to_tell": 1}}, "all methods": {"on_each_member's_sign": {"agree": 2, "disagree": 0}, "on_each_pair's_order": {"agree": 0, "disagree": 0, "too_close_to_tell": 1}}, "HSE06-D3(BJ) against r²SCAN+rVV10": {"on_each_member's_sign": {"agree": 2, "disagree": 0}, "on_each_pair's_order": {"agree": 0, "disagree": 0, "too_close_to_tell": 1}, "mean_difference": 0.205, "mean_absolute_difference_as_percent_of_the_mean_size": 25.0, "mean_absolute_difference_in_changes_between_members_as_percent_of_their_mean_size": null}, "rev-vdW-DF2 against r²SCAN+rVV10": {"on_each_member's_sign": {"agree": 2, "disagree": 0}, "on_each_pair's_order": {"agree": 0, "disagree": 0, "too_close_to_tell": 1}, "mean_difference": 0.13, "mean_absolute_difference_as_percent_of_the_mean_size": 15.9, "mean_absolute_difference_in_changes_between_members_as_percent_of_their_mean_size": null}, "ωB97M-V against r²SCAN+rVV10": {"on_each_member's_sign": {"agree": 2, "disagree": 0}, "on_each_pair's_order": {"agree": 0, "disagree": 0, "too_close_to_tell": 1}, "mean_difference": -0.03, "mean_absolute_difference_as_percent_of_the_mean_size": 3.7, "mean_absolute_difference_in_changes_between_members_as_percent_of_their_mean_size": null}, "RPBE against r²SCAN+rVV10": {"on_each_member's_sign": {"agree": 2, "disagree": 0}, "on_each_pair's_order": {"agree": 0, "disagree": 0, "too_close_to_tell": 1}, "mean_difference": 0.54, "mean_absolute_difference_as_percent_of_the_mean_size": 65.9, "mean_absolute_difference_in_changes_between_members_as_percent_of_their_mean_size": null}}}]}